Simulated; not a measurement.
{"formula": "ZnBeS2", "space_group": "Pmn2_1", "property": "piezoelectric response", "method": {"name": "r²SCAN, from the Berry phases and stresses of strained cells, the Born charges and the vibrations at Γ, at 0 K", "program": "dft", "known_error": "In our tests of r²SCAN on three crystals like wurtzite, d₃₃ was 2 to 20% from the measured one, and a soft crystal's coefficients, or those whose electrons' and atoms' parts largely cancel, can be much further off."}, "notes": ["The coefficients are the independent ones of one domain, in Voigt's notation, with x along a and y in the plane of a and b. e is for a held strain, and d for a free crystal. Both change sign in the inverted crystal.", "The remaining notes are on the crystal's structure and ground state.", "The gap in r²SCAN is typically 20 to 30% too narrow, by our tests."], "caution": "Some of these results are doubtful; see the notes after them.", "values": {"largest_longitudinal_e_C_per_m2": 0.06, "largest_longitudinal_d_pC_per_N": 0.5, "largest_shear_d_pC_per_N": 1.1, "size_of_hydrostatic_d_pC_per_N": 0.1, "largest_longitudinal_g_mV_m_per_N": 7.0, "largest_thickness_coupling_k2_percent": 0.0, "largest_shear_thickness_coupling_k2_percent": 0.1, "largest_clamped_film_e31f_C_per_m2": 0.07, "largest_harvesting_figure_GPa": 0.07, "e_C_per_m2": {"e15": 0.07, "e24": 0.02, "e31": 0.02, "e32": -0.04, "e33": -0.02}, "d_pC_per_N": {"d15": 1.1, "d24": 0.3, "d31": 0.2, "d32": -0.2, "d33": -0.1}, "elastic_constants_GPa": {"C11": 154, "C12": 32.6, "C13": 62.3, "C22": 171, "C23": 67.3, "C33": 131, "C44": 65.6, "C55": 63.0, "C66": 32.6}}, "structure": {"cell": {"a": 3.614, "b": 7.277, "c": 5.126}, "sites": [["Zn", "2a", 0, 0.1368, 0], ["Be", "2a", 0, 0.6152, 0.0033], ["S", "2a", 0, 0.393, 0.2715], ["S", "2a", 0, 0.859, 0.2216]], "relaxed_in": "r²SCAN", "starting_structure": "a calculated one from the Alexandria database"}, "ground_state": {"method": "r²SCAN", "program": "dft", "energy_above_hull_meV_per_atom": 25, "magnetic_order": "none"}, "notes_on_the_results": {"notes": ["The longitudinal e is largest in size along (x, y, z) = (0.84, 0.00, 0.54), at +0.06 C/m². Of that, +0.78 comes from the electrons with the atoms held, and −0.72 from the atoms' shifts.", "A plate's most nearly longitudinal thickness vibration has a coupling k² of under 0.1%, however the plate is cut. A shear thickness vibration's k² is up to 0.1%, with the normal along a. Its motion is along (x, y, z) = (0.00, 0.00, 1.00), with an e of 0.07 C/m² in size and a stiffness at zero field of 63.0 GPa. The static permittivity along that normal is 8.1.", "In a film that its substrate holds in the plane, the transverse coefficient e₃₁,f, which is the charge on its faces for a stretch in the plane, is up to 0.07 C/m² in size, with the film's normal along (x, y, z) = (0.80, 0.00, 0.60). With that normal, e₃₁,f is −0.07 C/m² for a stretch along (x, y, z) = (−0.60, 0.00, 0.80), against −0.04 for one across that. Of the −0.07, −0.57 comes from the electrons with the atoms held, and +0.50 from the atoms' shifts, to which the vibration at 302 cm⁻¹ (75% S and 25% Zn, by kinetic energy) gives +0.30. The harvesting figure e₃₁,f²/ε is up to 0.07 GPa, with the normal along (x, y, z) = (0.80, 0.00, 0.60), where the film's relative permittivity is 8.0.", "In size, the largest longitudinal d is 0.5 pC/N, along (x, y, z) = (0.84, 0.00, 0.55). The largest voltage coefficient g of a plate with electrodes on its faces, which is d over the free crystal's permittivity, both along its normal, is 7.0 mV m/N, along (x, y, z) = (0.83, 0.00, 0.55). The largest shear coefficient of any cut is 1.1 pC/N in size, with the field along a, and the shear in a plane that contains the field. The hydrostatic coefficient, which is the polarisation that an equal pressure on all sides gives, is 0.1 pC/N in size. For a field along the polar axis, in whichever sense gives the larger result, the least of the three principal strain coefficients is −0.2 pC/N. That is no further from zero than its error of 0.8 pC/N, so its sign isn't settled.", "No total e here reaches 0.1 C/m², and two programs' values can differ by 0.02 C/m², so e and the figures that follow from it are rough."]}, "run_times": {"this_property": ["r²SCAN DFPT Γ-point phonons, permittivity and Born charges with their ground state (8 atoms, 80 k-points, further k-points of its own for the field's response): 34 s on 16 vCPUs (Intel Xeon).", "r²SCAN single point with Berry-phase polarisation, 7 runs (8 atoms, 140 k-points): 12 to 15 s each on 4 vCPUs (Intel Xeon), summing to 97 s.", "Together these used 16 vCPU-minutes."]}}